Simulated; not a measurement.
{"formula": "TlAg2MnBr6", "space_group": "R3", "property": "band gap", "method": {"name": "HSE06, without phonons or spin–orbit coupling", "program": "dft", "known_error": "In our tests HSE06 left no gap in two magnets that are measured to have one of about 1 eV or more."}, "notes": ["The calculation keeps the crystal's symmetry, so it could miss a gap that needs orbitals or charges to order, or atoms to pair.", "The remaining notes are on the crystal's structure and ground state.", "r²SCAN+U+rVV10 can choose the wrong magnetic order, or give one to a crystal that really has none."], "caution": "The crystal's structure or ground state is in some doubt; see the notes after the results.", "values": {"band_gap_eV": 0.0, "sizes_of_the_largest_moments_within_atomic_spheres_μB": {"Mn": 4.56, "Ag": 0.13, "Br": 0.12}}, "structure": {"cell": {"a": 7.086, "c": 19.5}, "sites": [["Tl", "3a", 0, 0, 0], ["Ag", "3a", 0, 0, 0.1922], ["Ag", "3a", 0, 0, 0.7097], ["Mn", "3a", 0, 0, 0.5227], ["Br", "9b", 0.0077, 0.3349, 0.4541], ["Br", "9b", 0.0886, 0.7464, 0.2786]], "relaxed_in": "r²SCAN+U+rVV10 (U = 1.7 eV on Mn)", "starting_structure": "a calculated one from the Alexandria database"}, "ground_state": {"method": "r²SCAN+U+rVV10", "program": "dft", "energy_above_hull_meV_per_atom": 60, "band_gap_eV": 0.0, "band_gap_with_spin_orbit_eV": 0.0, "magnetic_order": "antiferromagnetic", "kind_of_order_is_decided_in_this_method": false}, "notes_on_the_results": {"notes": ["The remaining notes are on the crystal's structure and ground state.", "The crystal's relaxation moved far from the starting structure.", "The crystal's relaxation began in space group P1 with 10 atoms in the primitive cell, and ended within 0.03 Å of the higher symmetry of space group R3.", "The magnetic order is undecided, since the lowest states are too close to rank with confidence.", "The crystal comes out as a metal with its U, which suits insulators: a U favours moments, and an order of charges or orbitals that would open a gap can be missed."]}, "run_times": {"this_property": ["HSE06 single point with band energies, 2 runs (20 atoms, 24 k-points, bands at 10 k-points, spin-polarised): 2.5 to 6.0 min each on 32 vCPUs (Intel Xeon).", "PBEsol+U single point, 2 runs (20 atoms, 4 k-points, spin-polarised): 19 to 28 s each on 4 vCPUs (Intel Xeon).", "PBEsol+U search for the lowest filling of the orbitals (20 atoms, 4 k-points, spin-polarised, light settings): 27 s on 4 vCPUs (Intel Xeon).", "Together these used 4.6 vCPU-hours."]}}